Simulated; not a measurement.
{"formula": "Ba2Pd4GeAs3", "space_group": "P-4m2", "property": "electric field gradients and quadrupole couplings", "method": {"name": "r²SCAN", "program": "dft", "known_error": "In our tests on 74 crystals, 83 quadrupole couplings of various elements lay typically 10% from the measured ones, and within 25% four times in five, though small ones can be far off."}, "notes": ["The gradients are for atoms at rest. Vzz is the tensor's principal value of largest size. A coupling is the size of eQVzz/h, for the isotope's tabulated quadrupole moment Q (Stone, IAEA, INDC(NDS)-0833, 2021). A site's number counts its element's sites in the structure's order."], "caution": "Some of these results are doubtful; see the notes after them.", "structure": {"cell": {"a": 4.521, "c": 10.311}, "sites": [["Ba", "2g", 0, 0.5, 0.25], ["Pd", "1a", 0, 0, 0], ["Pd", "1b", 0.5, 0.5, 0], ["Pd", "2g", 0, 0.5, 0.6186], ["Ge", "1c", 0.5, 0.5, 0.5], ["As", "1d", 0, 0, 0.5], ["As", "2g", 0, 0.5, 0.8758]], "relaxed_in": "r²SCAN", "starting_structure": "a calculated one from the Alexandria database"}, "values": {"sites": {"Ba": {"Vzz_1e21_V_per_m2": -1.55, "asymmetry": 0.13, "isotope": "137Ba", "quadrupole_coupling_size_MHz": 8.83, "highest_NQR_line_MHz": 4.43}, "Pd1": {"Vzz_1e21_V_per_m2": null}, "Pd2": {"Vzz_1e21_V_per_m2": null}, "Pd3": {"Vzz_1e21_V_per_m2": null}, "Ge": {"Vzz_1e21_V_per_m2": -12.8, "asymmetry": 0.0, "isotope": "73Ge", "quadrupole_coupling_size_MHz": 60.5, "highest_NQR_line_MHz": 10.1}, "As1": {"Vzz_1e21_V_per_m2": -12.1, "asymmetry": 0.0, "Vzz_axis": "along c", "isotope": "75As", "quadrupole_coupling_size_MHz": 90.8, "highest_NQR_line_MHz": 45.4}, "As2": {"Vzz_1e21_V_per_m2": 4.67, "asymmetry": 0.59, "Vzz_axis": "along c (towards a neighbouring Pd)", "isotope": "75As", "quadrupole_coupling_size_MHz": 35.1, "highest_NQR_line_MHz": 18.6}}}, "ground_state": {"method": "r²SCAN", "program": "dft", "energy_above_hull_meV_per_atom": 53, "magnetic_order": "none"}, "notes_on_the_results": {"notes": ["In 10²¹ V/m², Vzz comes out as +3.71 (asymmetry 0.00) at Pd1, +2.73 (asymmetry 0.00) at Pd2 and +3.04 (asymmetry 0.36) at Pd3. That isn't given as a value, since it's what is left of large parts that cancel, on which our codes have disagreed.", "By Löwdin's projections, As1's p orbital along the axis of Vzz holds 1.29 electrons, and the two across it 1.11 each on average; As2's p orbital along the axis of Vzz holds 1.18 electrons, and the two across it 1.23 each on average. These counts move charge from anions to cations, so they compare only between sites with like neighbours, and to about 0.03 electron. In our tests an imbalance of under 0.2 electron followed the gradient poorly.", "At Ba and Ge, a coarser mesh of k-points may change the gradient by up to a quarter, or by 0.04 × 10²¹ V/m² where it is small."]}, "run_times": {"this_property": ["r²SCAN single point with electric field gradients, 2 runs (10 atoms): 21 s (968 k-points) and 39 s (1,960 k-points) on 16 vCPUs (AMD EPYC).", "r²SCAN single point (10 atoms, 432 k-points): 62 s on 4 vCPUs (AMD EPYC).", "Together these used 20 vCPU-minutes."]}}